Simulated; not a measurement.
{"formula": "C14H22CoN4O12", "space_group": "P-1", "property": "electric field gradients and quadrupole couplings", "method": {"name": "r²SCAN+rVV10", "program": "dft", "known_error": "In our tests on 74 crystals, none a known magnet or with a U, 83 quadrupole couplings lay typically 10% from the measured ones, but small ones can be far off, and in four salts with nearly degenerate d orbitals Fe's Mössbauer splittings were mostly 1.6 to 3 times too large."}, "notes": ["The gradients are for atoms at rest. Vzz is the tensor's principal value of largest size. A coupling is the size of eQVzz/h, for the isotope's tabulated quadrupole moment Q (Stone, IAEA, INDC(NDS)-0833, 2021). A site's number counts its element's sites in the structure's order.", "The gradients are those of the magnetic state, whose order, uneven filling of the orbitals or slight distortion can give a site a gradient or an asymmetry that the structure's symmetry forbids. Where it makes a site's atoms differ, the largest is given. An NQR line leaves out the hyperfine field of that order, which would split it.", "Our tests had no ²H, and no ¹⁴N in a molecule. Where water or a CH₃, NH₃ or NH₄ group turns, a measured coupling is an average, and can be far smaller.", "The remaining notes are on the crystal's structure and ground state.", "Without a U, the gap in r²SCAN+rVV10 of a compound with moments on an open d shell can be several times too narrow.", "r²SCAN+rVV10 can choose the wrong magnetic order, or give one to a crystal that really has none."], "caution": "Some of these results are doubtful; see the notes after them.", "values": {"sites": {"N1": {"Vzz_1e21_V_per_m2": -5.58, "asymmetry": 0.43, "isotope": "14N", "quadrupole_coupling_size_MHz": 2.76, "highest_NQR_line_MHz": 2.36}, "N2": {"Vzz_1e21_V_per_m2": 3.25, "asymmetry": 0.95, "isotope": "14N", "quadrupole_coupling_size_MHz": 1.6, "highest_NQR_line_MHz": 1.58}, "H1": {"Vzz_1e21_V_per_m2": 2.76, "asymmetry": 0.02, "isotope": "2H", "quadrupole_coupling_size_MHz": 0.191, "highest_NQR_line_MHz": 0.144}, "H2": {"Vzz_1e21_V_per_m2": 2.73, "asymmetry": 0.03, "isotope": "2H", "quadrupole_coupling_size_MHz": 0.188, "highest_NQR_line_MHz": 0.143}, "H3": {"Vzz_1e21_V_per_m2": 3.85, "asymmetry": 0.14, "isotope": "2H", "quadrupole_coupling_size_MHz": 0.266, "highest_NQR_line_MHz": 0.209}, "H4": {"Vzz_1e21_V_per_m2": 1.3, "asymmetry": 0.35, "isotope": "2H", "quadrupole_coupling_size_MHz": 0.09, "highest_NQR_line_MHz": 0.075}, "H5": {"Vzz_1e21_V_per_m2": 3.32, "asymmetry": 0.13, "isotope": "2H", "quadrupole_coupling_size_MHz": 0.23, "highest_NQR_line_MHz": 0.18}, "H6": {"Vzz_1e21_V_per_m2": 2.4, "asymmetry": 0.14, "isotope": "2H", "quadrupole_coupling_size_MHz": 0.166, "highest_NQR_line_MHz": 0.13}, "H7": {"Vzz_1e21_V_per_m2": 2.76, "asymmetry": 0.04, "isotope": "2H", "quadrupole_coupling_size_MHz": 0.191, "highest_NQR_line_MHz": 0.145}, "H8": {"Vzz_1e21_V_per_m2": 2.79, "asymmetry": 0.03, "isotope": "2H", "quadrupole_coupling_size_MHz": 0.193, "highest_NQR_line_MHz": 0.146}, "H9": {"Vzz_1e21_V_per_m2": 3.11, "asymmetry": 0.14, "isotope": "2H", "quadrupole_coupling_size_MHz": 0.215, "highest_NQR_line_MHz": 0.169}, "H10": {"Vzz_1e21_V_per_m2": 3.93, "asymmetry": 0.12, "isotope": "2H", "quadrupole_coupling_size_MHz": 0.271, "highest_NQR_line_MHz": 0.212}, "H11": {"Vzz_1e21_V_per_m2": 2.84, "asymmetry": 0.03, "isotope": "2H", "quadrupole_coupling_size_MHz": 0.197, "highest_NQR_line_MHz": 0.149}, "Co": {"Vzz_1e21_V_per_m2": -12.0, "asymmetry": 0.11, "Vzz_axis": "at 89° to its shortest bond (to O)", "isotope": "59Co", "quadrupole_coupling_size_MHz": 122, "highest_NQR_line_MHz": 26.0}, "C1": {"Vzz_1e21_V_per_m2": 3.42, "asymmetry": 0.57}, "C2": {"Vzz_1e21_V_per_m2": -1.24, "asymmetry": 0.05}, "C3": {"Vzz_1e21_V_per_m2": 1.17, "asymmetry": 0.55}, "C4": {"Vzz_1e21_V_per_m2": -2.39, "asymmetry": 0.44}, "C5": {"Vzz_1e21_V_per_m2": -1.93, "asymmetry": 0.28}, "C6": {"Vzz_1e21_V_per_m2": 1.34, "asymmetry": 0.3}, "C7": {"Vzz_1e21_V_per_m2": 3.27, "asymmetry": 0.25}, "O1": {"Vzz_1e21_V_per_m2": -11.9, "asymmetry": 0.57, "isotope": "17O", "quadrupole_coupling_size_MHz": 7.36, "highest_NQR_line_MHz": 2.09}, "O2": {"Vzz_1e21_V_per_m2": 11.7, "asymmetry": 0.06, "isotope": "17O", "quadrupole_coupling_size_MHz": 7.23, "highest_NQR_line_MHz": 2.17}, "O3": {"Vzz_1e21_V_per_m2": -13.8, "asymmetry": 0.62, "isotope": "17O", "quadrupole_coupling_size_MHz": 8.52, "highest_NQR_line_MHz": 2.4}, "O4": {"Vzz_1e21_V_per_m2": 10.5, "asymmetry": 0.88, "isotope": "17O", "quadrupole_coupling_size_MHz": 6.51, "highest_NQR_line_MHz": 1.75}, "O5": {"Vzz_1e21_V_per_m2": -15.1, "asymmetry": 0.72, "isotope": "17O", "quadrupole_coupling_size_MHz": 9.36, "highest_NQR_line_MHz": 2.59}, "O6": {"Vzz_1e21_V_per_m2": -12.8, "asymmetry": 0.5, "isotope": "17O", "quadrupole_coupling_size_MHz": 7.93, "highest_NQR_line_MHz": 2.28}}}, "structure": {"cell": {"a": 6.802, "b": 8.727, "c": 9.071, "alpha": 65.7, "beta": 87.14, "gamma": 72.75}, "sites": [["N", "2i", 0.1317, 0.8458, 0.874], ["N", "2i", 0.2734, 0.7005, 0.7276], ["H", "2i", 0.0298, 0.123, 0.5717], ["H", "2i", 0.2106, 0.0064, 0.4792], ["H", "2i", 0.2087, 0.6773, 0.3752], ["H", "2i", 0.2376, 0.3733, 0.1679], ["H", "2i", 0.3199, 0.0831, 0.079], ["H", "2i", 0.3142, 0.6761, 0.6255], ["H", "2i", 0.311, 0.1401, 0.7229], ["H", "2i", 0.3385, 0.2311, 0.5123], ["H", "2i", 0.4012, 0.8777, 0.1066], ["H", "2i", 0.4443, 0.6342, 0.3884], ["H", "2i", 0.4992, 0.017, 0.6395], ["Co", "1a", 0, 0, 0], ["C", "2i", 0.1293, 0.6156, 0.1376], ["C", "2i", 0.1765, 0.669, 0.9687], ["C", "2i", 0.1843, 0.0304, 0.5887], ["C", "2i", 0.1915, 0.8618, 0.7282], ["C", "2i", 0.2666, 0.5754, 0.8786], ["C", "2i", 0.3439, 0.1094, 0.6177], ["C", "2i", 0.3512, 0.3845, 0.924], ["O", "2i", 0.0499, 0.7326, 0.1861], ["O", "2i", 0.1716, 0.4492, 0.2333], ["O", "2i", 0.2845, 0.9877, 0.0667], ["O", "2i", 0.3285, 0.283, 0.069], ["O", "2i", 0.3239, 0.6572, 0.447], ["O", "2i", 0.4406, 0.3331, 0.8221]], "relaxed_in": "r²SCAN+rVV10", "starting_structure": "a measured one from the Crystallography Open Database"}, "ground_state": {"method": "r²SCAN+rVV10", "program": "dft", "energy_above_hull_meV_per_atom": 113, "magnetic_order": "ferromagnetic", "kind_of_order_is_decided_in_this_method": false}, "notes_on_the_results": {"notes": ["By Löwdin's projections, Co's d orbitals hold 7.26 electrons, and dxy + dx²−y² − (dxz + dyz)/2 − dz² is −0.39, with z along the axis of Vzz. These counts move charge from anions to cations, so they compare only between sites with like neighbours, and to about 0.03 electron. A positive imbalance makes Vzz more positive, but uneven p orbitals, which aren't counted, often outweigh it.", "Where the asymmetry is near 1, Vzz's sign and axis say little.", "The remaining notes are on the crystal's structure and ground state.", "Its volume ends 8% smaller than in the measured structure from which it began. The calculation leaves out thermal and zero-point expansion.", "The magnetic order is undecided, since the lowest states are too close to rank with confidence."]}, "run_times": {"this_property": ["r²SCAN+rVV10 single point with electric field gradients (53 atoms, 96 k-points, spin-polarised): 1.7 min on 16 vCPUs (AMD EPYC).", "r²SCAN+rVV10 single point (53 atoms, 96 k-points, spin-polarised): 2.5 min on 16 vCPUs (AMD EPYC).", "Together these used 67 vCPU-minutes."]}}